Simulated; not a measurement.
{"formula": "MnF5", "space_group": "P2_1", "property": "orbital make-up of the electronic states", "method": {"name": "r²SCAN+U+rVV10 (U = 1.7 eV on Mn), with Löwdin's projections of the states", "program": "our DFT code", "known_error": "In our tests on eleven compounds of Cr to Ni, VASP's U, which acts on other orbitals than our DFT code's, gave the d states 1 to 9 points more of the valence edge, in one made the lowest empty state another band's, and moved the d states' centre up by up to 0.4 eV and the anion's p down by up to 0.6 in the five where those were compared, while another choice of orbitals often changes a share by 10 to 60% of itself."}, "notes": ["Our DFT code projects the states on free atoms' orbitals, made orthogonal by Löwdin's method, and our own script averages over energy, so counts and shares are approximate.", "A shell's centre is the mean energy of the middle 80% of its filled states, over all its element's atoms, and its marks are the means around their 10% and 90% points. Its count includes its share of the bonds, so a formally empty shell has one too.", "What a shell has below the lowest energy that is counted, as in the 2s bands of N, O and F, is left out, so its count can be short.", "Energies are from the valence-band top, and states are counted down to −12 eV. A shell may have gaps between its marks, so its centre is a mean and needn't be a level. Weight in a distant band can pull a mark far out, and the centre too.", "The U lowers the filled states of the shell that it acts on and raises the empty ones, so these figures depend on its size.", "The shares of the highest filled and the lowest empty state are means over any states that are degenerate with them. Those within 0.3 eV can differ, since a flatter band nearby can outweigh that state.", "The rest of the states lies in shells that aren't named, such as most elements' outer s, or in no orbital, as between the atoms. Most metals' empty p shells aren't projected on, so their neighbours' counts and shares take in part of that weight.", "The remaining notes are on the crystal's structure and ground state.", "In our tests on five chlorides and bromides, the gap in r²SCAN with a U was up to 1.5 eV too narrow. We have tested no fluoride, whose gap may be several eV too narrow.", "r²SCAN+U+rVV10 can choose the wrong magnetic order, or give one to a crystal that really has none."], "caution": "The crystal's structure or ground state is in some doubt; see the notes after the results.", "structure": {"cell": {"a": 5.141, "b": 8.569, "c": 6.695, "beta": 95.6}, "sites": [["Mn", "2a", 0.1606, 0, 0.0555], ["Mn", "2a", 0.2911, 0.4076, 0.5866], ["F", "2a", 0.1512, 0.136, 0.2424], ["F", "2a", 0.1972, 0.8299, 0.9259], ["F", "2a", 0.0488, 0.5876, 0.1197], ["F", "2a", 0.1304, 0.4017, 0.8381], ["F", "2a", -0.011, 0.42, 0.4569], ["F", "2a", 0.43, 0.084, 0.9693], ["F", "2a", 0.377, 0.8863, 0.2601], ["F", "2a", 0.5586, 0.9089, 0.6278], ["F", "2a", 0.2839, 0.2092, 0.615], ["F", "2a", 0.3244, 0.6029, 0.6373]], "relaxed_in": "r²SCAN+U+rVV10 (U = 1.7 eV on Mn)", "starting_structure": "a guess, made by putting other elements into another crystal's structure, and relaxing or resizing it with learned potentials"}, "values": {"filled_shells": {"Mn 3d": {"electrons_per_atom": 4.5, "centre_eV": -4.12, "lower_mark_eV": -5.4, "upper_mark_eV": -0.7}, "F 2p": {"electrons_per_atom": 5.4, "centre_eV": -2.27, "lower_mark_eV": -4.7, "upper_mark_eV": -0.7}}, "shares_within_0.3_eV_of_the_valence_band_top_percent": {"F 2p": 71, "Mn 3d": 28, "the rest": 1}, "shares_within_0.3_eV_of_the_conduction_band_bottom_percent": {"F 2p": 57, "Mn 3d": 42, "the rest": 1}, "shares_of_the_highest_filled_state_percent": {"F 2p": 71, "Mn 3d": 28, "the rest": 1}, "shares_of_the_lowest_empty_state_percent": {"F 2p": 53, "Mn 3d": 46, "the rest": 1}, "other_spins_edge_below_the_valence_band_top_eV": 0.55, "other_spins_edge_above_the_conduction_band_bottom_eV": 2.19, "top_and_bottom_have_opposite_spins": false}, "ground_state": {"method": "r²SCAN+U+rVV10", "program": "our DFT code", "energy_above_hull_meV_per_atom": 62, "magnetic_order": "ferromagnetic"}, "notes_on_the_results": {"notes": ["The remaining notes are on the crystal's structure and ground state.", "The crystal's relaxation moved far from the starting structure.", "The electrons with a U may settle in several states, and this is the lowest that a search found in this cell."]}, "run_times": {"this_property": ["Our DFT code, r²SCAN+U+rVV10 single point with density of states (24 atoms, 120 k-points, 693-point k-mesh for the density of states, spin-polarised): 3.6 min on 16 vCPUs (AMD EPYC)."]}}